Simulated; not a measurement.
{"formula": "Cs3CdBr5", "space_group": "I4/mcm", "property": "lattice thermal conductivity", "of": {"temperature_K": 600}, "method": {"name": "the phonons' Boltzmann equation with three-phonon, four-phonon and isotope scattering, and wave-like tunnelling between branches, on forces from r²SCAN+rVV10", "program": "The DFT code, phono3py 4.13 and FourPhonon 1.3, with our own scripts for the force constants", "known_error": "In our tests near 300 K, some in PBEsol, crystals that were too anharmonic for this method or had imaginary modes came out at 0.3 to 4 times the measured value."}, "notes": ["An element's sites are numbered in the order in which the structure lists them.", "Wavevectors q are in the reciprocal axes of the conventional cell.", "The remaining notes are on the crystal's structure and ground state.", "The gap of a halide in r²SCAN+rVV10 is typically 25 to 35% too narrow, by our tests."], "caution": "Some of these results are doubtful; see the notes after them.", "structure": {"cell": {"a": 9.419, "c": 15.826}, "sites": [["Cs", "4a", 0, 0, 0.25], ["Cs", "8h", 0.1526, 0.6526, 0], ["Cd", "4b", 0, 0.5, 0.25], ["Br", "4c", 0, 0, 0], ["Br", "16l", 0.155, 0.655, 0.3489]], "relaxed_in": "r²SCAN+rVV10", "starting_structure": "a measured one from the Crystallography Open Database"}, "values": {"conductivity_W_per_m_K": null}, "ground_state": {"method": "r²SCAN+rVV10", "program": "dft", "energy_above_hull_meV_per_atom": 12, "magnetic_order": "none"}, "notes_on_the_results": {"notes": ["The conductivity isn't settled, since in displacements as large as thermal motion's at 600 K the cubic forces are 47.3% of the harmonic ones, and we trust force constants of the lattice at rest only up to 30%. The fitted force constants give no imaginary phonon.", "Its phonons' widths are on average 34.5% of their frequencies, counting none as over 100%, where we trust this perturbation theory only up to 8%. Without four-phonon scattering, whose calculated rates are unsure once they are so high, the mean width would be 11.6%. The solution itself came to 0.17 W/(m K), as a mean over directions. That and the figures below may be far off, and count as no values. In our tests, crystals that were too anharmonic mostly came out at 0.4 to 0.9 times their measured conductivities, but CuI at 4 times. The force constants were fitted to the forces in 66 randomly displaced supercells, with Born charges found by perturbation theory with r²SCAN.", "By direction, the solution came to 0.17 W/(m K) in the plane of a and b, and 0.17 along c.", "The heat capacity is 1.06 MJ/(m³ K). In displacements as large as classical thermal motion's, the cubic forces are 47% of the harmonic ones. The strongest bonds set that figure, which says little of a loosely held atom. Over all the modes, most of which carry little heat, the phonons' widths are on average 34.5% of their frequencies, and would be 11.6% without four-phonon scattering. Four-phonon collisions make 35% of the scattering of those that carry the heat.", "Half of the heat is carried by phonons below 16 cm⁻¹, and nine tenths below 67, in a spectrum that reaches 205 and whose widest gap runs from 101 to 173. Half is carried by free paths of over 2.4 nm, in modes that hold 0.63% of the heat capacity. Half is carried by phonons that are faster than 1.3 km/s, and half by those that live longer than 1.7 ps. These medians follow whichever modes still carry the heat, so more scattering can raise them.", "By frequency, in steps of 10 cm⁻¹ from zero, the shares of the heat are 25, 33, 14, 7, 3, 4, 5, 3 and 2%, with 3% above 90. By branch, counted from the lowest at each wavevector, the first 6 carry 23, 29, 17, 3, 2 and 2%, and the other 48 together 25%.", "These are the 8 modes with the largest shares of the heat on this mesh of 490 wavevectors, each with its number of equivalent wavevectors, its frequency, speed and lifetime, and their joint share: branch 3 at q = (1/7, 0, 0), ×4, 11 cm⁻¹, 2.1 km/s, 5.3 ps, 4.7%; branch 2 at q = (1/7, 0, 0), ×4, 8 cm⁻¹, 1.6 km/s, 9.9 ps, 4.7%; branch 2 at q = (1/7, 0, 1/5), ×8, 10 cm⁻¹, 1.4 km/s, 6.7 ps, 4.3%; branch 1 at q = (1/7, 0, 0), ×4, 7 cm⁻¹, 1.4 km/s, 12 ps, 4.2%; branch 3 at q = (1/7, 0, 1/5), ×8, 16 cm⁻¹, 2.3 km/s, 1.6 ps, 2.7%; branch 1 at q = (0, 0, 1/5), ×2, 7 cm⁻¹, 1.6 km/s, 14 ps, 2.5%; branch 2 at q = (0, 0, 1/5), ×2, 7 cm⁻¹, 1.6 km/s, 14 ps, 2.5%; branch 3 at q = (1/7, 1/7, 0), ×4, 16 cm⁻¹, 2.1 km/s, 3.2 ps, 2.3%. The modes nearest Γ also stand for the longer waves that the mesh misses, so their shares, and those of the lowest frequencies, depend on the mesh. The four-phonon rates are sampled at random, so the lifetime and share of a mode that is scattered mostly that way can be far off.", "It would be 34% higher without four-phonon scattering, the same with one isotope of each element, and the same by relaxation times. Tunnelling between modes gives 71% of it, or 0.12 W/(m K), which is left out of the shares of the heat above. Our own correction for the longest sound waves, which phono3py's mesh samples poorly, gives 4% of the conductivity. In grains of 100 nm, whose walls scatter every phonon, it is 0.17 W/(m K), or 100% as much. That includes 0.12 W/(m K) of tunnelling, which was calculated again with the walls' scattering added to the modes' widths. Of the heat in those grains, tunnelling aside, half is carried below 17 cm⁻¹ and nine tenths below 68, and the lowest three branches carry 67%. With tunnelling, the conductivity within such a grain is 0.16 W/(m K) along a, 0.16 along b and 0.17 along c. Tunnelling isn't calculated again for the mean values without four-phonon scattering and with one isotope of each element, but is held at 0.12 W/(m K).", "By the fitted force constants, the lowest optical mode at Γ is 22 cm⁻¹, with 40% of its kinetic energy on Br (40% on Br2), 30% on Cs (29% on Cs2) and 29% on Cd; and the lowest mode of the waves that double the cell, at q = (1/2, 1/2, 0), is 14 cm⁻¹, with 55% of its kinetic energy on Br (39% on Br2 and 16% on Br1), 25% on Cs (25% on Cs2) and 21% on Cd. Under 40 cm⁻¹ the fit can be off by tens of cm⁻¹, and can hide a weak instability. A mode can be low because its atoms are heavy, so these shares needn't show which atom is held most loosely.", "At 600 K its phonons are strongly damped. Heat then also shifts their frequencies, which is left out, and can change the value by a third or more.", "A separate calculation of its harmonic spectrum, by frozen waves, found no imaginary mode at its own wavevectors."]}, "run_times": {"this_property": ["Drawing of randomly displaced supercells: 2 s on 4 vCPUs (Intel Xeon).", "r²SCAN+rVV10 single point, 70 runs: from 6 s (54 atoms, 2 k-points) to 96 s (90 atoms, 4 k-points) on 16 vCPUs, summing to 20 min.", "r²SCAN DFPT permittivity and Born charges with their ground state (18 atoms, 16 k-points, further k-points of its own for the field's response): 12 s on 16 vCPUs (AMD EPYC).", "phono3py and FourPhonon, phonon Boltzmann transport with three-phonon scattering and randomly sampled four-phonon processes, after a fit of force constants to given forces (18 atoms, 490 three-phonon q-points): 3.9 min on 16 vCPUs (Intel Xeon).", "Together these used 6.5 vCPU-hours."]}}